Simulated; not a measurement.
{"material": "amorphous Al₆₀Hf₄₀ oxynitride with 30% N", "family": "amorphous high-κ oxides", "design": {"base": "Al", "second": "Hf", "second_percent": 40, "third": null, "third_percent": 0, "fourth": null, "fourth_percent": 0, "nitrogen": 30}, "nominal_atomic_percent": {"Al": 24.21, "Hf": 16.14, "N": 17.89, "O": 41.75}, "method": "One cell of this glass, which learned potentials quenched from the melt and DFT then relaxed. One cell's values scatter about the glass's. Springs kept the hot anions from pairing. So fast a quench leaves more disorder than a real glass has, and the composition may really crystallise or unmix. VASP then calculated the cells in r²SCAN+rVV10 at one k-point, without spin. A cell counts as relaxed if no force is over 0.15 eV/Å. A learned potential proposes how the ions follow a strain or a field, and directions in which it slides are pinned. That can leave one cell's modulus a fifth too high. The moduli are Voigt's averages, an upper bound. Neighbours are counted within 1.32 times the cation's usual distance to its three nearest anions, and their means are over the cations. The mean bond length averages each kind of bond's median. The formation energy is from the elements' crystals and molecules, whose runs had their own cutoff and k-meshes, with no correction. The electrons' responses are plain r²SCAN's. The spectrum is of independent electrons on a finer mesh, with the empty bands raised by HSE06's shift. Tauc's line is fitted where α is 30,000 to 200,000 per cm, and no gap is given where it ends well below the cells' lowest transitions. The index is at 633 nm, from ε∞ in a finite field, with that spectrum's dispersion.", "check_against_measurements": {"summary": "Against measurements on dense films and bulk glasses of oxides and oxynitrides, this method's mean error, and its root-mean-square error in a change, were: density 1% low and 5% (45 cases); Young's modulus 18% low and 21% (29 cases); index 1% high and 3% (34 cases); dielectric constant κ 3% low and 37% (76 cases); Tauc gap 13% low and 23% (31 cases, and 1 with no value). Over amorphous materials of all sorts, they were 1% high and 2% for 50 bond lengths, and 1% high and 13% for 53 coordination numbers. No formation energy or thermal conductivity was compared.", "properties": {"density": {"bar": "met", "least_change_taken_as_resolved": "12%"}, "Young's modulus": {"bar": "missed, with an error in a change of 21% (23% among films), against a bar of 11% and 64% for predicting no change", "least_change_taken_as_resolved": "26%"}, "refractive index": {"bar": "missed, with an error in a change of 4.1% among films, against a bar of 3.5% and 19% for predicting no change", "least_change_taken_as_resolved": "7%"}, "dielectric constant κ": {"bar": "missed, with an error in a change of 37% (45% among films), against a bar of 15% and 90% for predicting no change", "least_change_taken_as_resolved": "57%"}, "Tauc gap": {"bar": "missed, with an error in a change of 23%, against a bar of 9% and 39% for predicting no change", "least_change_taken_as_resolved": "26%"}, "mean bond length": {"bar": "missed, with an error in a change of 2.7% among films, against a bar of 2% and 22% for predicting no change", "least_change_taken_as_resolved": "4%"}, "mean coordination number": {"bar": "missed, with an error in a change of 13% (15% among films), against a bar of 10% and 69% for predicting no change", "least_change_taken_as_resolved": "17%"}}}, "atoms_in_the_cell": {"Al": 24, "Hf": 16, "N": 18, "O": 41}, "density_g_per_cm3": 6.279, "youngs_modulus_gpa": 185.859, "mean_coordination": 5.075, "mean_bond_length_angstrom": 1.983, "formation_energy_ev_per_atom": -2.798, "static_dielectric_constant": 14.432, "refractive_index": 2.031, "tauc_gap_ev": 4.453, "bulk_modulus_gpa": 154.119, "shear_modulus_gpa": 71.539, "electronic_dielectric_constant": 3.986, "hse06_gap_between_levels_at_gamma_ev": 4.382, "failures": [], "structure_from_the_learned_potential": {"cubic_cell_side_angstrom": 10.558, "positions_angstrom": {"Al": [[1.393, 7.763, 8.758], [9.11, 0.651, 7.936], [2.697, 9.997, 10.545], [4.161, 1.57, 9.315], [7.553, 9.184, 6.917], [1.337, 7.277, 3.837], [7.006, 5.595, 3.345], [3.701, 6.128, 2.024], [10.023, 5.023, 4.825], [3.266, 0.929, 5.216], [0.882, 9.744, 6.122], [8.337, 3.599, 7.456], [8.789, 4.555, 10.501], [4.843, 4.12, 7.18], [4.344, 6.654, 5.041], [8.986, 7.57, 9.732], [1.75, 6.707, 6.556], [0.27, 4.423, 8.049], [5.566, 0.845, 1.29], [9.044, 7.371, 1.913], [6.176, 9.513, 9.035], [1.121, 7.647, 0.995], [2.156, 1.747, 7.79], [8.803, 0.988, 5.354]], "Hf": [[0.986, 4.669, 1.664], [8.47, 0.195, 0.18], [6.072, 0.774, 4.322], [0.725, 2.035, 0.03], [4.119, 3.575, 4.027], [0.192, 10.071, 2.863], [8.896, 2.46, 2.594], [6.2, 8.415, 1.247], [7.428, 8.477, 4.166], [7.889, 6.075, 6.477], [3.884, 9.31, 7.166], [5.865, 3.711, 1.264], [2.841, 5.169, 9.714], [6.261, 5.928, 9.139], [1.147, 2.335, 3.738], [3.583, 9.307, 2.884]], "N": [[10.181, 1.083, 4.116], [7.393, 10.253, 5.396], [7.275, 7.146, 2.416], [0.216, 6.82, 2.404], [10.426, 3.877, 3.486], [5.925, 9.842, 2.858], [1.507, 5.936, 8.193], [1.395, 3.922, 10.205], [2.358, 0.257, 6.676], [9.936, 0.787, 1.453], [2.351, 1.077, 9.627], [9.543, 4.782, 6.593], [6.677, 4.493, 7.317], [3.206, 7.249, 3.66], [7.965, 9.921, 8.564], [2.252, 6.278, 0.719], [8.008, 6.787, 8.411], [1.764, 9.281, 1.517]], "O": [[4.795, 0.065, 8.594], [8.411, 5.715, 4.438], [5.286, 5.025, 3.02], [9.941, 10.523, 6.562], [5.114, 2.181, 0.061], [6.12, 6.88, 4.905], [9.754, 3.528, 0.971], [4.37, 9.975, 5.153], [4.574, 5.093, 0.546], [9.294, 3.945, 8.949], [2.544, 2.697, 5.063], [0.89, 2.853, 7.602], [8.507, 8.667, 0.555], [9.726, 1.2, 9.445], [7.36, 1.657, 1.283], [7.542, 4.139, 2.377], [1.561, 2.48, 1.821], [4.448, 5.402, 8.37], [5.845, 8.741, 7.347], [4.05, 10.415, 1.083], [8.383, 7.983, 5.924], [3.836, 2.731, 7.959], [4.279, 4.871, 5.601], [2.492, 0.456, 3.626], [8.445, 1.94, 6.918], [4.807, 2.006, 5.298], [0.992, 8.922, 4.525], [3.421, 7.411, 6.408], [1.032, 8.283, 7.114], [9.11, 8.909, 3.113], [5.929, 7.847, 9.843], [2.808, 8.785, 9.131], [7.697, 2.001, 4.207], [0.186, 8.013, 9.964], [6.413, 10.23, 0.149], [4.428, 7.75, 1.59], [2.767, 4.552, 2.813], [9.11, 6.215, 0.39], [0.915, 6.126, 5.13], [7.035, 4.479, 10.312], [5.138, 2.228, 2.67]]}}, "structure_relaxed_by_dft": {"cubic_cell_side_angstrom": 10.528, "positions_angstrom": {"Al": [[1.393, 7.736, 8.731], [9.095, 0.651, 7.903], [2.706, 9.971, 10.521], [4.15, 1.567, 9.296], [7.528, 9.169, 6.901], [1.34, 7.258, 3.826], [6.969, 5.6, 3.356], [3.716, 6.103, 2.022], [9.984, 5.051, 4.799], [3.244, 0.933, 5.195], [0.883, 9.714, 6.095], [8.307, 3.587, 7.425], [8.791, 4.529, 10.449], [4.817, 4.094, 7.148], [4.334, 6.625, 5.028], [8.967, 7.525, 9.718], [1.756, 6.683, 6.538], [0.262, 4.414, 7.986], [5.558, 0.851, 1.298], [9.025, 7.33, 1.908], [6.141, 9.471, 9.006], [1.135, 7.625, 0.995], [2.151, 1.741, 7.772], [8.766, 0.99, 5.331]], "Hf": [[0.965, 4.661, 1.661], [8.424, 0.198, 0.153], [6.047, 0.755, 4.308], [0.715, 2.014, 0.043], [4.114, 3.558, 4.008], [0.21, 10.061, 2.831], [8.87, 2.441, 2.6], [6.18, 8.398, 1.235], [7.458, 8.424, 4.161], [7.847, 6.065, 6.478], [3.854, 9.276, 7.159], [5.873, 3.7, 1.267], [2.825, 5.146, 9.685], [6.2, 5.876, 9.146], [1.137, 2.364, 3.766], [3.589, 9.28, 2.902]], "N": [[10.129, 1.105, 4.087], [7.378, 10.205, 5.366], [7.249, 7.117, 2.385], [0.231, 6.802, 2.4], [10.367, 3.89, 3.471], [5.925, 9.813, 2.835], [1.481, 5.914, 8.174], [1.381, 3.909, 10.202], [2.349, 0.254, 6.658], [9.878, 0.777, 1.435], [2.346, 1.069, 9.595], [9.497, 4.766, 6.552], [6.644, 4.468, 7.319], [3.201, 7.21, 3.648], [7.921, 9.925, 8.538], [2.263, 6.25, 0.73], [7.962, 6.745, 8.418], [1.77, 9.263, 1.51]], "O": [[4.77, 0.059, 8.571], [8.406, 5.812, 4.409], [5.237, 5.039, 2.985], [9.913, 10.491, 6.528], [5.104, 2.184, 0.062], [6.113, 6.825, 4.887], [9.711, 3.495, 0.968], [4.326, 9.935, 5.082], [4.616, 5.113, 0.492], [9.285, 3.918, 8.905], [2.548, 2.712, 5.077], [0.903, 2.857, 7.552], [8.478, 8.636, 0.547], [9.722, 1.174, 9.409], [7.326, 1.675, 1.272], [7.501, 4.121, 2.438], [1.518, 2.453, 1.841], [4.41, 5.379, 8.319], [5.819, 8.723, 7.303], [4.043, 10.398, 1.1], [8.38, 7.965, 5.947], [3.83, 2.715, 7.933], [4.284, 4.855, 5.572], [2.451, 0.484, 3.615], [8.408, 1.931, 6.894], [4.787, 1.989, 5.291], [1.008, 8.903, 4.501], [3.423, 7.377, 6.394], [1.045, 8.262, 7.09], [9.112, 8.865, 3.094], [5.881, 7.818, 9.798], [2.81, 8.752, 9.102], [7.654, 1.999, 4.206], [0.19, 7.989, 9.938], [6.383, 10.207, 0.137], [4.413, 7.734, 1.601], [2.751, 4.512, 2.796], [9.122, 6.174, 0.401], [0.92, 6.112, 5.118], [7.047, 4.441, 10.296], [5.125, 2.218, 2.67]]}}, "run_times": ["melt and quench on the learned potential PET-MAD-S 1.6 (with VASP's single points, to correct its pressure), 6 runs (97 to 104 atoms): 5,313 to 10,399 s each on 4 vCPUs (AMD EPYC).", "r²SCAN+rVV10 relaxation in VASP, 6 runs (97 to 104 atoms): 210 to 437 s each on 16 vCPUs (AMD EPYC, Intel Xeon).", "r²SCAN response to a field in VASP, 4 runs (97 to 99 atoms): 1,182 to 1,620 s each on 16 vCPUs (AMD EPYC).", "r²SCAN+rVV10 force constants in VASP, 4 runs (97 to 99 atoms): 464 to 865 s each on 16 vCPUs (AMD EPYC, Intel Xeon).", "r²SCAN+rVV10 elastic constants in VASP, 6 runs (97 to 104 atoms): 791 to 1,166 s each on 16 vCPUs (AMD EPYC).", "HSE06 levels in VASP, 4 runs (97 to 99 atoms): 97 to 250 s each on 16 vCPUs (AMD EPYC, Intel Xeon).", "r²SCAN optical spectrum in VASP, 4 runs (97 to 99 atoms): 517 to 623 s each on 16 vCPUs (AMD EPYC, Intel Xeon)."]}